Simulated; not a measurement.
{"formula": "Mg6ScS8", "space_group": "Fm-3m", "property": "relaxed structure and formation energy", "method": {"name": "r²SCAN", "program": "dft", "known_error": "On compounds other than oxides and halides in our tests, it missed measured formation enthalpies by 0.06 eV per atom and volumes by 1.6% on average. Its competing phases and elements may have used any of our builds. Put on one zero, their energies agreed within 0.13 meV per atom in nine of ten, but about one magnetic run in fifty ended in another state."}, "notes": ["A learned potential took the relaxation's first steps, and DFT finished it. No distortion of lower symmetry was looked for, except any that an order of spins or orbitals brings, so the crystal may be unstable against one.", "The hull is built from a list of measured and predicted phases of these elements, in the same method. Most of those were relaxed by a learned potential and then loosely by DFT, which in a few left the potential's cell as it was.", "In our tests the cohesive energies of 22 transition metals missed by 0.4 eV per atom on average, and a compound carries its elements' errors in proportion.", "The states at the Fermi level are averaged over about 0.1 eV.", "A label such as S1 counts that element's sites, in the structure's order.", "The formation energy is relative to hcp Mg, hcp Sc (ferromagnetic in r²SCAN, unlike the real metal; the moments lower that metal by about 40 meV per Sc atom) and orthorhombic S₈.", "Our list of phases has no other structure of this formula, so none was compared."], "values": {"formation_energy_eV_per_atom": -1.62, "energy_above_hull_meV_per_atom": 91, "cohesive_energy_eV_per_atom": 4.15, "band_gap_eV": 0.0, "states_at_fermi_level_per_eV_per_atom": 0.43, "unenhanced_sommerfeld_coefficient_mJ_per_K2_per_mol_of_atoms": 1.02, "density_g_per_cm3": 2.64, "volume_Å3_per_atom": 18.72, "magnetic_order": "none", "dimensions_of_bonding": 3, "is_polar": false, "nearest_neighbours_Å": {"Sc–S": 2.56, "Mg–S": 2.6}, "neighbours": {"Mg": "6 S at 2.60 Å [MgS₆ octahedron]", "Sc": "6 S at 2.56 Å [ScS₆ octahedron]", "S1": "6 Mg at 2.60 Å", "S2": "1 Sc at 2.56 Å and 4 Mg at 2.60 Å"}, "shortest_distances_of_other_pairs_Å": {"Mg–Mg": 3.68, "Mg–Sc": 3.68}, "lowest_mixture_of_other_formulas": [{"formula": "MgS", "space_group": "Fm-3m", "share_of_atoms": 0.733, "formation_energy_eV_per_atom": -1.677, "structure_is_from": "the Materials Project"}, {"formula": "MgSc2S4", "space_group": "Fd-3m", "share_of_atoms": 0.233, "formation_energy_eV_per_atom": -2.062, "structure_is_from": "the Materials Project"}, {"formula": "S", "share_of_atoms": 0.033}], "energy_above_that_mixture_meV_per_atom": 91}, "structure": {"cell": {"a": 10.395}, "sites": [["Mg", "24d", 0, 0.25, 0.25], ["Sc", "4a", 0, 0, 0], ["S", "8c", 0.25, 0.25, 0.25], ["S", "24e", 0.2464, 0, 0]], "relaxed_in": "r²SCAN", "before_relaxation": {"source": "a calculated one from the Alexandria database", "space_group": "Fm-3m", "cell": {"a": 10.441}, "sites": [["Mg", "24d", 0, 0.25, 0.25], ["Sc", "4a", 0, 0, 0], ["S", "8c", 0.25, 0.25, 0.25], ["S", "24e", 0.2464, 0, 0]]}}, "notes_on_the_results": {"notes": ["Through its 6 S, Mg shares edges with 8 Mg and 2 Sc, and corners with 6 Mg (Mg–S–Mg 178 to 180°). Through its 6 S, Sc shares edges with 12 Mg.", "No lower state came from starting with parallel spins.", "Its Fermi level lies about 0.2 eV below a gap of about 3.1 eV, with 1 hole between them for every 15 atoms."]}, "run_times": {"relaxation_and_ground_state": ["The learned potential PET-MAD, first guess at the structure, which DFT may not use (15 atoms): 12 s on 4 vCPUs (AMD EPYC).", "r²SCAN single point, 5 runs (15 atoms): from 6 s (5×5×5 k-mesh, light settings) to 15 s (7×7×7 k-mesh) on 4 vCPUs (AMD EPYC), summing to 48 s.", "r²SCAN relaxation (15 atoms, 5×5×5 k-mesh, 5 steps): 10 s on 4 vCPUs (AMD EPYC).", "r²SCAN single point with band energies (15 atoms, 6×6×6 k-mesh, bands at 47 k-points): 7 s on 16 vCPUs (AMD EPYC).", "Together these used 6.5 vCPU-minutes."]}}